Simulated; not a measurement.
{"formula": "ZnTi(SO4)3", "space_group": "R3c", "property": "second-order optical susceptibility", "method": {"name": "r²SCAN perturbation theory to third order, for the electrons at low frequency with the ions held", "program": "The DFT code, with our own scripts for the figures over directions", "known_error": "In our tests on 17 crystals with gaps over 1.5 eV in r²SCAN, a main entry was typically 15% from the one measured with infrared light and at worst 3 times it, in NaNO₂, and small entries were far rougher."}, "notes": ["The response has local fields but no excitons, and keeps r²SCAN's own gap, which is about 2.9 eV on its k-mesh, though a mesh can miss the band edges.", "d is half of χ⁽²⁾, in Voigt's notation with x along a and z along c. Symmetry, and Kleinman's at low frequency, gives the entries that aren't listed, and all change sign in the inverted crystal.", "A powder's d is Kurtz and Perry's root mean square over orientations, which ignores phase matching. The largest d is a size, without its sign.", "Miller's ratio is the powder's d over the cube of the mean linear susceptibility.", "r²SCAN can make the gap of an oxide of Zn far too narrow and the electrons' response too large, as in our tests it made ZnO's d₃₃ three times what Zu et al. (arXiv:2304.14532) measured.", "The remaining notes are on the crystal's structure and ground state.", "The gap in r²SCAN is typically 20 to 30% too narrow, by our tests."], "caution": "The crystal's structure or ground state is in some doubt; see the notes after the results.", "values": {"powder_d_pm_per_V": 4.21, "largest_d_with_pump_and_harmonic_polarised_alike_pm_per_V": 6.09, "light_polarised_for_that_d": "at θ = 65° from z and φ = −30° from x", "d_pm_per_V": {"d31": 3.9, "d22": 3.03, "d33": -2.99}, "refractive_indices_for_light_polarised": {"across c": 1.769, "along c": 1.795}, "miller_ratio_pm_per_V": 0.417}, "structure": {"cell": {"a": 8.233, "c": 23.544}, "sites": [["Zn", "6a", 0, 0, 0.0058], ["Ti", "6a", 0, 0, 0.2018], ["S", "18b", -0.0035, 0.2861, 0.1033], ["O", "18b", 0.0785, 0.2272, 0.0591], ["O", "18b", 0.0653, 0.2146, 0.7492], ["O", "18b", 0.1208, 0.4772, 0.1209], ["O", "18b", 0.1785, 0.4498, 0.8199]], "relaxed_in": "r²SCAN", "starting_structure": "a calculated one from the Materials Project"}, "ground_state": {"method": "r²SCAN", "program": "dft", "energy_above_hull_meV_per_atom": 0, "magnetic_order": "none"}, "notes_on_the_results": {"notes": ["The remaining notes are on the crystal's structure and ground state.", "The crystal's relaxation moved far from the starting structure."]}, "run_times": {"this_property": ["r²SCAN DFPT Raman tensors and χ⁽²⁾ with their ground state (34 atoms, 3×3×3 k-mesh, further k-points of its own for the field's response): 4.7 min on 16 vCPUs (Intel Xeon)."]}}